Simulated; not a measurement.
{"formula": "BaMn(SeO4)2", "space_group": "R-3", "property": "Bader charges", "method": {"name": "r²SCAN+U (U = 1.7 eV on Mn), with Bader's analysis of the density", "program": "our DFT code", "known_error": "In our tests on over 100 crystals, our DFT code's and VASP's mean charges of an element differed by 0.01 e in the median, and by about 0.3 e at most, in perchlorates, where our DFT code's match a calculation with all the electrons."}, "notes": ["A Bader charge is not an oxidation state: in a salt it's usually smaller, and in an alloy it also counts how the atoms share the space.", "Our own script averages the atoms' charges, and gives any maximum of the density on a bond between two like atoms of a non-metal or metalloid to those atoms.", "The remaining notes are on the crystal's structure and ground state.", "In our tests on oxides of divalent Mn or Ni, the gap in r²SCAN with a U was mostly too narrow, by up to 1.8 eV.", "r²SCAN+U can choose the wrong magnetic order, or give one to a crystal that really has none."], "caution": "The crystal's structure or ground state is in some doubt; see the notes after the results.", "structure": {"cell": {"a": 5.106, "c": 22.674}, "sites": [["Ba", "3a", 0, 0, 0], ["Mn", "3b", 0, 0, 0.5], ["Se", "6c", 0, 0, 0.2447], ["O", "6c", 0, 0, 0.3176], ["O", "18f", 0.0025, 0.3107, 0.2239]], "relaxed_in": "r²SCAN+U (U = 1.7 eV on Mn)", "starting_structure": "a calculated one from the Alexandria database"}, "values": {"mean_charges_e": {"Ba": 1.7, "Mn": 1.64, "Se": 2.94, "O": -1.15}, "mean_basin_volumes_Å3": {"Ba": 24.3, "Mn": 10.0, "Se": 8.2, "O": 15.0}}, "ground_state": {"method": "r²SCAN+U", "program": "our DFT code", "energy_above_hull_meV_per_atom": 52, "magnetic_order": "ferromagnetic", "kind_of_order_is_decided_in_this_method": false}, "notes_on_the_results": {"notes": ["The remaining notes are on the crystal's structure and ground state.", "The magnetic order is undecided, since the lowest states are too close to rank with confidence.", "The gap depends on the order: in r²SCAN+U and on the same k-points, another state, with opposed spins and no net moment, has a gap that is 0.12 eV wider."]}, "run_times": {"this_property": ["Our DFT code, r²SCAN+U single point with Bader charges (12 atoms, 256 k-points, spin-polarised): 24 s on 16 vCPUs (AMD EPYC)."]}}